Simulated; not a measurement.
{"formula": "Mn5SiB2", "space_group": "I4/mcm", "property": "surface energy and work function", "of": {"face": "(1 1 0)", "terminations": ["2 Mn, with Mn2Si2 at 0.63 Å beneath it as cut", "B, with Mn4B2 at 0.93 Å beneath it as cut"]}, "method": {"name": "r²SCAN on a slab", "program": "dft", "known_error": "In our r²SCAN tests on four faces of Fe and Ni, work functions were 0.25 to 1.0 eV too low, and Fe's mean surface energy matched measurement; other magnets' are untested."}, "notes": ["The slab was started in the crystal's magnetic order, and no other was tried at the face.", "The surface stress is rough: in our test on one face of a metal, it went from 0.8 to 1.9 N/m with the mesh and the thickness.", "The moments are sizes, for each element's outermost atoms, however deep those lie. Each is within a sphere whose radius is about 0.4 of its atom's shortest bond, so a change in that bond at the face changes the value by that alone.", "The cut breaks 43.8 Mn–Mn (2.51 to 3.03 Å), 24.4 Mn–B (2.16 to 2.23 Å) and 9.7 Mn–Si (2.39 Å) bonds per nm², for the two new faces together.", "The slab's two sides differ, so its energy and stress are their means, and any pair of numbers is in the order of the terminations.", "The slab is bare and stoichiometric. A learned potential (PET-OMat) chose its cut and starting positions, from which r²SCAN relaxed it, with its middle held. A reconstruction may have been missed, and no other thickness was tried.", "The remaining notes are on the crystal's structure and ground state.", "r²SCAN can give a metal moments that are too large, or that the real one lacks, and can choose the wrong order."], "values": {"mean_surface_energy_J_per_m2": 2.59, "work_function_eV": [4.3, 4.74], "mean_tensile_surface_stress_averaged_over_directions_N_per_m": 0.7, "outer_atoms_move_out_from_slab_middle_A": [{"Mn": -0.03}, {"B": -0.16}], "moment_within_spheres_of_topmost_atoms_μB": [{"Mn": 3.15}, {"Mn": 2.81}], "their_moment_within_spheres_in_the_crystal_μB": [{"Mn": 2.39}, {"Mn": 2.39}]}, "structure": {"cell": {"a": 5.584, "c": 10.397}, "sites": [["Mn", "4c", 0, 0, 0], ["Mn", "16l", 0.1698, 0.6698, 0.1364], ["Si", "4a", 0, 0, 0.25], ["B", "8h", 0.3816, 0.8816, 0]], "relaxed_in": "r²SCAN", "starting_structure": "a calculated one from the Materials Project", "slab": {"atoms": 48, "thickness_A": 11.8, "surface_cell": {"a": 6.53, "b": 6.53, "gamma": 105.6}}}, "ground_state": {"method": "r²SCAN", "program": "dft", "energy_above_hull_meV_per_atom": 28, "magnetic_order": "ferromagnetic"}, "run_times": {"this_property": ["The learned potential PET-OMat, first guess at the structure, which DFT may not use (16 atoms): 8 s on 4 vCPUs (Intel Xeon).", "The learned potential PET-OMat, screening and relaxations of candidate slabs, 3 runs (at most 96 atoms): from 1.8 min (1 face) to 4.3 min (13 faces) on 16 vCPUs (AMD EPYC), summing to 8.1 min.", "r²SCAN relaxation in a fixed cell, 3 runs (spin-polarised, cell with vacuum): from 2.8 min (32 atoms, 49 k-points, 5 steps) to 16 min (48 atoms, 36 k-points, 6 steps) on 16 vCPUs (AMD EPYC), summing to 22 min.", "r²SCAN relaxation in a fixed cell (48 atoms, 42 k-points, spin-polarised, cell with vacuum, 8 steps): 3.6 h on 32 vCPUs (Intel Xeon).", "r²SCAN single point, 7 runs (spin-polarised): from 79 s (32 atoms, 100 k-points, cell with vacuum) to 39 min (48 atoms, 90 k-points, cell with vacuum) on 16 vCPUs (AMD EPYC), summing to 72 min.", "r²SCAN relaxation in a fixed cell, with its SCF unconverged, 5 runs (spin-polarised, cell with vacuum): from 50 min (48 atoms, 42 k-points, 2 steps) to 8.6 h (96 atoms, 24 k-points) on 16 vCPUs (AMD EPYC), summing to 23 h.", "r²SCAN relaxation in a fixed cell, out of memory, 2 runs (96 atoms, spin-polarised, cell with vacuum): 8 s (24 k-points) and 8 s (18 k-points) on 32 vCPUs (AMD EPYC).", "r²SCAN relaxation in a fixed cell, unfinished (96 atoms, 28 k-points, spin-polarised, cell with vacuum): 6.4 h on 16 vCPUs (AMD EPYC).", "Together these used 613 vCPU-hours.", "These runs were for 7 cuts of its faces together."]}}